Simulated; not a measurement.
{"material": "amorphous Ti₀.₈Ta₀.₂O₂.₁ on 4H-SiC", "family": "amorphous insulators on GaN and silicon carbide", "design": {"channel": "4H-SiC", "host": "Ti", "guest": "Ta", "share": 0.2, "nitrogen": 0}, "what": "one cell of amorphous Ti₀.₈Ta₀.₂O₂.₁", "formula": "Ta6Ti24O63", "method": "Quenched from the melt with the learned potential PET-MAD, which also gave the vibrations, and relaxed with its cell in r²SCAN (our DFT code). The gap with vibrations is from one snapshot, so its difference from the gap at rest is noisy. A gap is at Γ. It passes over one filled level for every 20 anions, and up to as many empty ones that are spread over fewer than ten atoms. The number of empty levels that are passed over is 2 in r²SCAN, 2 in HSE06, and in dielectric-dependent PBE0 2 at rest and 1 in the snapshot. So those four gaps may not all end on the same level. With 1 empty level passed over in each, and the same filled ones, the gaps would be 3.53, 4.71, 5.32 and 5.03 eV. Our DFT code is version 0.2.0, and VASP is version 6.6.1, in our patched build r10. PET-MAD gives forces in two ways, as the gradient of its energy and by a quicker direct prediction, which needn't agree with it. This cell was quenched with the gradient, and the glasses in the method's own check against measurements with the direct forces. The optical permittivity is from r²SCAN in VASP.", "check_against_measurements": {"summary": "Barriers for holes were compared with 18 photoemission values from three groups, mostly of simple oxides on GaN. A change of insulator within one group's values was 0.63 eV off, against 1.03 eV for predicting no change, but among the metal oxides alone it was hardly better than predicting no change. Barriers for electrons failed the same check (1.6 eV off, no better than no change), and oxynitrides, the interface's own dipole and the other properties are unchecked.", "properties": {"barrier for holes": {"bar": "missed, with an error in a change of 0.63 eV, where 0.5 was allowed and predicting no change gives 1.03", "least_change_taken_as_resolved": "0.65 eV"}}, "failed": {"barrier for electrons": "an error in a change of 1.63 eV, against a bar of 0.50 and 1.60 for predicting no change"}}, "known_limit": "Against 12 measured cases on GaN and SiC, ten of this method's conduction edges were within about 0.8 eV, as often high as low. MgO's was about 3 eV too low, and that of an oxide of Al and Ti 1.5 eV too high. So a change in the barrier for electrons between insulators was no better than predicting none.", "caveats": ["By our own rule, a cell is partly crystallised if its cations' strongest Bragg peak is over half a perfect crystal's. Glassy ones have 0.15 to 0.4 of it, and some lie between.", "The hybrid's gaps of these glasses can miss those of real films by about 2 eV either way. Silica's is 9.9 eV against a measured 8.9 (Afanas'ev and Stesmans, 2000), and MgO's barriers on GaN are 2.3 eV for holes and 0.1 for electrons, against a measured 1.2 and 2.8 (Supardan and colleagues, 2019)."], "quench_ps": 14.1, "partly_crystallised": false, "density_g_cm3": 3.95, "optical_permittivity_zz": 4.267, "gap_ev": {"r2scan": 3.576, "hse06": 4.744, "dielectric_dependent_pbe0": 5.36, "dielectric_dependent_pbe0_with_vibrations": 5.029}, "cations": {"Ta": {"anions_around": 5.667, "median_bond_angstrom": 1.951}, "Ti": {"anions_around": 4.875, "median_bond_angstrom": 1.868}}, "largest_force_left_ev_angstrom": 0.044, "structure_from_learned_potential": {"lattice_angstrom": [[11.047, 0.0, 0.0], [0.0, 11.047, 0.0], [0.0, 0.0, 11.047]], "sites_fractional": [["O", 0.4231, 0.7585, 0.5352], ["O", 0.1605, 0.9497, 0.9846], ["O", 0.6003, 0.4801, 0.964], ["Ti", 0.2547, 0.0729, 0.9205], ["O", 0.5991, 0.4004, 0.6554], ["Ti", 0.0157, 0.8743, 0.9723], ["Ti", 0.5304, 0.4402, 0.8155], ["Ti", 0.2921, 0.0281, 0.6596], ["O", 0.4116, 0.0085, 0.5565], ["O", 0.7948, 0.2698, 0.6701], ["O", 0.3389, 0.0816, 0.0834], ["O", 0.3934, 0.391, 0.1489], ["O", 0.6585, 0.7087, 0.0278], ["Ti", 0.9748, 0.6389, 0.2252], ["Ti", 0.0346, 0.9837, 0.689], ["O", 0.8026, 0.124, 0.3902], ["O", 0.1955, 0.5084, 0.964], ["O", 0.5577, 0.866, 0.6808], ["O", 0.0298, 0.4323, 0.8362], ["Ti", 0.2203, 0.3856, 0.8574], ["Ti", 0.3954, 0.9915, 0.239], ["O", 0.9231, 0.0728, 0.6142], ["O", 0.5461, 0.6048, 0.7481], ["O", 0.9746, 0.9536, 0.4028], ["O", 0.2105, 0.8903, 0.6837], ["O", 0.7431, 0.9193, 0.235], ["O", 0.8568, 0.5387, 0.9734], ["Ti", 0.6371, 0.2224, 0.7039], ["O", 0.5826, 0.7854, 0.3736], ["O", 0.0032, 0.3024, 0.5525], ["Ta", 0.7487, 0.2666, 0.2696], ["O", 0.9002, 0.9588, 0.0495], ["O", 0.3668, 0.2636, 0.5204], ["O", 0.5818, 0.2628, 0.3243], ["O", 0.5904, 0.1727, 0.5525], ["Ti", 0.6958, 0.6761, 0.3427], ["O", 0.477, 0.8898, 0.1451], ["O", 0.6576, 0.0692, 0.7661], ["O", 0.7011, 0.9364, 0.5112], ["O", 0.0384, 0.5059, 0.1325], ["Ti", 0.9992, 0.4334, 0.6701], ["O", 0.1759, 0.106, 0.5565], ["O", 0.8077, 0.6416, 0.2045], ["O", 0.6786, 0.5755, 0.4671], ["Ti", 0.314, 0.7431, 0.4101], ["Ti", 0.4308, 0.5526, 0.19], ["Ti", 0.8056, 0.9535, 0.3853], ["O", 0.9888, 0.5301, 0.3484], ["O", 0.9683, 0.9307, 0.8242], ["O", 0.7373, 0.4001, 0.167], ["Ta", 0.2003, 0.2747, 0.5337], ["Ti", 0.5133, 0.7823, 0.0242], ["O", 0.5907, 0.5779, 0.2227], ["Ti", 0.4873, 0.1765, 0.4282], ["Ti", 0.0484, 0.3918, 0.2739], ["Ta", 0.3037, 0.2475, 0.1446], ["O", 0.0645, 0.6942, 0.8365], ["O", 0.9264, 0.2906, 0.2746], ["Ti", 0.4556, 0.7268, 0.7154], ["O", 0.296, 0.6693, 0.7221], ["Ta", 0.715, 0.5476, 0.0688], ["Ti", 0.7256, 0.4505, 0.5613], ["O", 0.8539, 0.5033, 0.6502], ["Ti", 0.5447, 0.8978, 0.4979], ["Ta", 0.1404, 0.7142, 0.6787], ["Ti", 0.8659, 0.208, 0.5347], ["Ti", 0.0062, 0.8013, 0.4352], ["O", 0.2529, 0.2477, 0.9547], ["O", 0.3882, 0.0425, 0.8138], ["O", 0.8447, 0.7635, 0.4039], ["O", 0.6275, 0.9429, 0.9707], ["Ti", 0.5503, 0.9649, 0.8199], ["O", 0.5163, 0.0181, 0.3585], ["O", 0.1677, 0.3586, 0.3918], ["Ti", 0.7445, 0.991, 0.0901], ["O", 0.7346, 0.1464, 0.1439], ["O", 0.0076, 0.8272, 0.6151], ["O", 0.1587, 0.0893, 0.7863], ["O", 0.1835, 0.3512, 0.6864], ["Ta", 0.0318, 0.5672, 0.9619], ["O", 0.1734, 0.7334, 0.4941], ["O", 0.4536, 0.8107, 0.871], ["O", 0.0081, 0.7197, 0.0536], ["O", 0.368, 0.434, 0.8196], ["O", 0.3063, 0.885, 0.3244], ["O", 0.0839, 0.5626, 0.6225], ["O", 0.7736, 0.342, 0.445], ["O", 0.1479, 0.2863, 0.1698], ["O", 0.3502, 0.1661, 0.291], ["O", 0.3442, 0.6105, 0.3167], ["O", 0.0675, 0.7568, 0.2863], ["O", 0.5551, 0.2766, 0.8356], ["O", 0.4111, 0.6574, 0.0696]]}, "structure_after_r2scan": {"lattice_angstrom": [[11.146, -0.017, -0.232], [-0.017, 11.212, 0.036], [-0.232, 0.036, 10.914]], "sites_fractional": [["O", 0.4213, 0.7611, 0.5316], ["O", 0.1566, 0.9571, 0.9999], ["O", 0.6032, 0.4775, 0.9604], ["Ti", 0.2501, 0.0732, 0.9267], ["O", 0.6149, 0.3993, 0.657], ["Ti", 0.0123, 0.8812, 0.9952], ["Ti", 0.5329, 0.4373, 0.811], ["Ti", 0.2876, 0.021, 0.6663], ["O", 0.4165, 0.993, 0.586], ["O", 0.8017, 0.2529, 0.6751], ["O", 0.3391, 0.0863, 0.0877], ["O", 0.3895, 0.3962, 0.1521], ["O", 0.6524, 0.7075, 0.0252], ["Ti", 0.9729, 0.6357, 0.2165], ["Ti", 0.0312, 0.9636, 0.7021], ["O", 0.8037, 0.1261, 0.3929], ["O", 0.196, 0.509, 0.9672], ["O", 0.5703, 0.8544, 0.6862], ["O", 0.0348, 0.4246, 0.8338], ["Ti", 0.2262, 0.3899, 0.8607], ["Ti", 0.3919, 0.9919, 0.2399], ["O", 0.9364, 0.0641, 0.6161], ["O", 0.5409, 0.5992, 0.74], ["O", 0.9692, 0.9569, 0.3989], ["O", 0.1984, 0.886, 0.6801], ["O", 0.7278, 0.929, 0.2362], ["O", 0.8549, 0.5402, 0.9739], ["Ti", 0.6405, 0.2217, 0.7038], ["O", 0.5871, 0.7892, 0.3827], ["O", 0.0104, 0.2958, 0.5554], ["Ta", 0.754, 0.2709, 0.2694], ["O", 0.8937, 0.964, 0.0625], ["O", 0.3793, 0.2865, 0.5103], ["O", 0.586, 0.264, 0.319], ["O", 0.5843, 0.1736, 0.555], ["Ti", 0.6935, 0.6805, 0.3422], ["O", 0.4709, 0.8903, 0.1486], ["O", 0.6491, 0.0693, 0.7719], ["O", 0.7016, 0.9469, 0.518], ["O", 0.0414, 0.5052, 0.1284], ["Ti", 0.0095, 0.4286, 0.6631], ["O", 0.2015, 0.1176, 0.551], ["O", 0.8071, 0.6468, 0.2043], ["O", 0.6865, 0.5765, 0.4654], ["Ti", 0.3089, 0.747, 0.4058], ["Ti", 0.4295, 0.5573, 0.1896], ["Ti", 0.7987, 0.9573, 0.3885], ["O", 0.988, 0.5292, 0.3421], ["O", 0.9655, 0.9085, 0.8376], ["O", 0.7372, 0.4077, 0.1717], ["Ta", 0.2164, 0.2825, 0.5329], ["Ti", 0.5103, 0.784, 0.0256], ["O", 0.5894, 0.5839, 0.223], ["Ti", 0.4878, 0.1888, 0.419], ["Ti", 0.0486, 0.3931, 0.2689], ["Ta", 0.3021, 0.2535, 0.1439], ["O", 0.0649, 0.6708, 0.8186], ["O", 0.9288, 0.2895, 0.2707], ["Ti", 0.4559, 0.7237, 0.7121], ["O", 0.2961, 0.6707, 0.7171], ["Ta", 0.7163, 0.5511, 0.067], ["Ti", 0.7326, 0.4496, 0.5574], ["O", 0.8631, 0.4947, 0.6486], ["Ti", 0.5474, 0.8998, 0.5075], ["Ta", 0.1393, 0.7047, 0.6677], ["Ti", 0.8744, 0.2006, 0.5417], ["Ti", 0.9988, 0.8067, 0.4296], ["O", 0.2532, 0.2472, 0.9532], ["O", 0.3802, 0.0371, 0.8258], ["O", 0.8366, 0.7735, 0.4059], ["O", 0.6196, 0.9428, 0.9737], ["Ti", 0.5453, 0.962, 0.8163], ["O", 0.5047, 0.0212, 0.3718], ["O", 0.1667, 0.3639, 0.391], ["Ti", 0.7386, 0.9998, 0.0908], ["O", 0.733, 0.154, 0.141], ["O", 0.0012, 0.8162, 0.6122], ["O", 0.1513, 0.0762, 0.7861], ["O", 0.1954, 0.3511, 0.6886], ["Ta", 0.0318, 0.5625, 0.9526], ["O", 0.1682, 0.7357, 0.4841], ["O", 0.4512, 0.8084, 0.8676], ["O", 0.0118, 0.7178, 0.0401], ["O", 0.3724, 0.438, 0.8278], ["O", 0.2988, 0.8874, 0.3199], ["O", 0.0919, 0.5528, 0.6051], ["O", 0.7798, 0.3402, 0.4457], ["O", 0.1482, 0.2883, 0.1668], ["O", 0.3495, 0.1707, 0.2932], ["O", 0.3441, 0.6178, 0.3125], ["O", 0.0508, 0.7623, 0.277], ["O", 0.5511, 0.2754, 0.8287], ["O", 0.4096, 0.659, 0.0656]]}, "run_times": ["r²SCAN and HSE06 on the channel's crystal in our DFT code (8 atoms): 8 s on 16 vCPUs (Intel Xeon).", "melt and quench of the insulator on the channel with PET-MAD, 10 runs (273 atoms): 1,350 to 2,821 s each on 16 vCPUs (AMD EPYC).", "r²SCAN relaxation of the stack in our DFT code, 10 runs (369 atoms): 240 to 764 s each on 16 vCPUs (Intel Xeon).", "melt, quench and vibrations of the glass with PET-MAD, on its energy's gradient, 6 runs (93 atoms): 1,934 to 2,154 s each on 4 vCPUs (Intel Xeon).", "r²SCAN relaxation of the glass in our DFT code, 6 runs (93 atoms): 143 to 444 s each on 16 vCPUs (AMD EPYC, Intel Xeon).", "levels of the glass in our DFT code, once with HSE06 and twice with dielectric-dependent PBE0, 6 runs (93 atoms): 207 to 388 s each on 16 vCPUs (AMD EPYC, Intel Xeon)."]}